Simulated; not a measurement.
{"material": "amorphous SiO₂/largely crystalline HfO₂ with an oxide layer of 75% U and 25% Yb", "family": "dipole layers between amorphous silica and largely crystalline hafnia", "design": {"dopant": "U", "codopant": "Yb", "share": 25}, "added_cations_1e14_per_cm2": {"U": 5.44, "Yb": 1.81}, "method": "Learned potentials made this structure. NEP89 quenched the two films, and PET-MAD relaxed them, and then, with every mass set to 25 u, melted the middle of the stack at 5000 K, held it at 3200 K for 4.5 ps, cooled it to 1400 K in 9 ps and then to 100 K, and relaxed it. r²SCAN in VASP at 420 eV (PAW, Γ point, dipole correction) then relaxed it for up to 12 steps, towards 0.12 eV/Å. Atoms tagged 0 stayed where the potentials put them, and those tagged 2 moved as one body. A threshold shift is the vacuum step of a blank, which is the same stack with a layer of HfO₂, less this stack's. The learned potential is poor for open 4f shells, so it melted Lu in place of Yb, and only the DFT relaxation tells the two apart. There Yb is trivalent, with its 4f electrons held in the core, so their levels are left out of the gap. Our DFT code has no PAW file of Eu, Gd or Yb with 4f in the core, so VASP calculated these cells. The undoped ones are our DFT code's.", "check_against_measurements": "This method missed its check: for six elements, differences between mean shifts were 0.32 V off, where 0.25 was allowed and predicting no change gives 0.44. That supports a large change's direction, and not its size. The other quantities are unchecked. No measured shift was compared for U. No measured shift was compared for Yb.", "limits": "There is no silicon channel, gate metal or fixed charge, and the layer was put at the interface by hand. The potentials have no explicit long-range electrostatics. PET-MAD's energies favour large dipoles more than r²SCAN's do, so it probably exaggerates differences between layers. The slab's free faces can set its gap. The melt's height is fixed by an assumed volume for each oxide, which the added thickness mostly repeats.", "note": "This is one small glass. Its step scatters from glass to glass by 0.6 to 1.2 V, depending on the layer, so only the mean of many is a prediction. A state's shares are of its weight inside VASP's PAW spheres, and another division would give other shares.", "zero_of_the_shifts": "The blank only adds HfO₂ to HfO₂, which should shift nothing, yet its vacuum step lies 0.26 ± 0.05 V from that of the stack with no layer, for an unknown cause. So the zero of these shifts is unsure by about that much, and those from the blank were mostly more negative than the measured ones. This layer's mean shift is negative from the blank and positive from the stack with no layer, so the calculation doesn't show which way it moves a threshold.", "threshold_shift_of_all_cells_V": {"mean": -0.079, "standard_error": 0.065, "cells": 127, "mean_from_the_stack_with_no_layer": 0.186}, "r2SCAN": {"vacuum_step_hafnia_less_silica_eV": -2.018, "slab_gap_eV": 1.365, "highest_filled_state_shares": {"Si": 0.01, "O": 0.91, "Hf": 0.02, "Yb": 0.03, "U": 0.03}, "lowest_empty_state_shares": {"Si": 0.0, "O": 0.02, "Hf": 0.0, "Yb": 0.0, "U": 0.98}, "threshold_shift_V": 0.492, "largest_force_left_eV_per_angstrom": 0.308, "dopants": {"U": {"effective_coordination_number": 4.99, "oxygen_bond_angstrom": 2.036, "share_of_its_oxygens_on_Si": 0.3, "share_of_its_oxygens_on_Hf": 0.47}, "Yb": {"effective_coordination_number": 4.59, "oxygen_bond_angstrom": 2.216, "share_of_its_oxygens_on_Si": 0.45, "share_of_its_oxygens_on_Hf": 0.45}}, "Si_O_Si_bridges": 42, "oxygens_on_one_Si": 12, "O_O_bonds": 0}, "structure_from_the_learned_potentials": {"cell_angstrom": [10.5, 10.5, 30.0], "elements": "Si Si O O Si O Si O Si Si O O O O O O Si O O Si O O Si O O O O O Si O O O O Si O O Si Si O O Si O Si Si O O Si Si O O O O O O Si O O O O O O O Si O O Si O Si Si O O Si O O O Hf Hf O Hf Hf O Hf Hf O O O O O O Hf O O O O O O O O O Hf Hf O O O Hf Hf O O O Hf O O O O Hf O Hf O O Hf Hf O Hf Hf Hf Hf O O O O O Hf O Hf O O O O O Hf O O O Hf O O Yb O U O U O O U O O O O U O O Yb U O O O O O O O U O O", "tags": "10101111000111100010000110110000000110011110001110101001110001100001000111221222111212212211122122212112111212222121112212112121112222112121112211111111111111111111111111111", "positions_angstrom": [[0.776, 3.792, 11.965], [3.743, 7.962, 6.106], [9.561, 7.478, 12.921], [6.683, 7.696, 8.001], [9.315, 6.238, 11.932], [1.235, 7.834, 9.421], [7.018, 0.622, 11.677], [2.712, 5.622, 9.164], [7.82, 4.75, 7.159], [2.595, 2.684, 7.436], [5.491, 1.182, 6.272], [0.629, 0.823, 10.437], [6.592, 1.269, 15.067], [6.151, 1.968, 12.036], [6.152, 10.287, 10.551], [7.615, 5.301, 8.678], [2.109, 6.927, 8.416], [10.08, 1.79, 8.272], [6.126, 6.653, 10.453], [6.416, 6.373, 8.886], [4.412, 10.348, 8.234], [3.906, 3.559, 7.755], [4.159, 0.345, 6.698], [8.575, 0.918, 11.214], [7.601, 5.222, 17.829], [9.396, 4.462, 6.996], [4.471, 1.971, 16.686], [4.141, 1.421, 10.397], [6.806, 7.455, 6.389], [1.114, 6.364, 7.284], [6.284, 1.548, 8.769], [2.072, 2.208, 8.872], [2.573, 7.153, 5.254], [4.028, 4.717, 8.876], [5.128, 5.672, 8.223], [0.357, 3.393, 10.425], [10.105, 7.962, 9.542], [6.64, 1.864, 7.203], [7.368, 5.939, 6.134], [10.426, 5.099, 12.322], [7.25, 10.38, 14.61], [7.92, 0.892, 20.379], [9.966, 0.081, 11.244], [9.496, 8.738, 6.461], [3.752, 9.564, 5.806], [1.523, 3.654, 6.762], [1.3, 1.185, 13.312], [0.605, 2.103, 9.486], [4.511, 4.028, 10.249], [0.493, 5.216, 5.066], [6.339, 7.458, 13.016], [6.892, 3.44, 6.926], [0.423, 2.516, 12.946], [9.544, 8.254, 8.022], [1.056, 6.641, 5.692], [9.538, 6.676, 10.34], [9.711, 9.188, 10.511], [8.824, 10.344, 15.129], [3.296, 7.754, 7.67], [2.926, 1.389, 6.545], [8.011, 1.134, 6.806], [0.255, 10.423, 12.722], [5.922, 7.632, 14.589], [10.473, 7.84, 5.509], [5.292, 7.533, 5.774], [9.605, 1.288, 6.778], [10.063, 10.273, 6.396], [5.19, 0.596, 9.493], [0.107, 3.94, 6.058], [7.954, 8.522, 5.919], [10.096, 2.412, 5.67], [6.305, 6.158, 12.029], [10.231, 7.285, 18.62], [6.933, 6.774, 15.586], [1.856, 3.977, 23.117], [8.576, 0.476, 24.499], [6.814, 5.708, 19.684], [4.574, 7.482, 22.923], [3.329, 0.478, 24.508], [5.99, 2.228, 23.398], [3.155, 5.767, 20.979], [4.073, 0.304, 20.723], [1.208, 7.656, 17.147], [9.827, 3.981, 22.913], [8.692, 9.025, 20.658], [9.826, 0.479, 22.916], [4.625, 2.232, 24.875], [2.867, 0.676, 18.982], [4.575, 0.482, 22.921], [0.743, 5.728, 23.398], [4.298, 4.816, 16.369], [7.288, 7.618, 18.8], [7.868, 3.761, 20.196], [9.824, 7.48, 22.913], [1.855, 7.48, 23.118], [10.49, 0.882, 19.003], [9.873, 2.231, 24.873], [7.433, 9.229, 24.922], [7.433, 5.724, 24.927], [7.094, 9.472, 19.57], [5.99, 9.228, 23.4], [0.294, 2.282, 21.198], [3.647, 9.611, 16.334], [2.183, 2.229, 24.934], [10.083, 7.484, 20.639], [9.83, 0.3, 20.79], [5.734, 5.707, 21.374], [2.184, 9.229, 24.933], [5.664, 2.282, 21.223], [3.328, 7.479, 24.51], [7.105, 0.478, 23.107], [4.575, 3.986, 22.923], [1.855, 0.479, 23.12], [6.971, 4.073, 15.017], [0.742, 2.228, 23.402], [2.822, 7.446, 18.222], [9.782, 4.242, 20.724], [5.754, 9.13, 21.168], [9.874, 9.225, 24.873], [8.579, 7.475, 24.499], [4.199, 7.417, 20.834], [7.432, 2.226, 24.922], [1.616, 2.281, 19.47], [9.612, 0.359, 17.022], [0.742, 9.228, 23.401], [3.559, 5.547, 18.071], [7.105, 3.979, 23.108], [2.826, 3.928, 19.148], [7.13, 2.46, 17.611], [0.859, 9.771, 17.086], [7.102, 7.476, 23.115], [3.328, 3.978, 24.509], [9.874, 5.726, 24.87], [8.578, 3.976, 24.498], [1.764, 2.184, 17.273], [1.385, 7.658, 15.204], [4.625, 5.729, 24.885], [0.098, 3.756, 18.946], [2.182, 5.729, 24.929], [4.06, 4.007, 20.876], [0.562, 9.241, 21.272], [1.627, 5.526, 17.245], [4.627, 9.231, 24.879], [5.988, 5.726, 23.406], [5.02, 6.654, 19.119], [6.322, 9.145, 15.092], [3.517, 5.312, 14.312], [9.434, 8.191, 16.237], [6.644, 2.267, 19.426], [5.52, 0.406, 19.255], [0.444, 3.949, 16.574], [3.18, 9.1, 20.804], [9.741, 2.325, 16.477], [5.746, 3.052, 15.781], [9.69, 5.478, 16.082], [2.39, 4.08, 12.157], [7.836, 5.564, 12.054], [5.114, 5.177, 12.57], [8.378, 6.805, 17.039], [1.439, 0.716, 14.856], [5.374, 4.076, 19.249], [10.377, 8.75, 14.27], [4.215, 2.857, 11.955], [2.767, 1.375, 12.658], [8.062, 10.207, 17.96], [8.612, 6.054, 20.613], [4.422, 7.123, 14.764], [3.05, 2.172, 21.025], [0.52, 5.743, 21.273], [4.334, 3.228, 14.037], [2.692, 0.538, 16.761], [1.597, 4.157, 15.049], [7.267, 10.244, 12.997]]}, "structure_after_r2SCAN": {"cell_angstrom": [10.5, 10.5, 30.0], "elements": "Si Si O O Si O Si O Si Si O O O O O O Si O O Si O O Si O O O O O Si O O O O Si O O Si Si O O Si O Si Si O O Si Si O O O O O O Si O O O O O O O Si O O Si O Si Si O O Si O O O Hf Hf O Hf Hf O Hf Hf O O O O O O Hf O O O O O O O O O Hf Hf O O O Hf Hf O O O Hf O O O O Hf O Hf O O Hf Hf O Hf Hf Hf Hf O O O O O Hf O Hf O O O O O Hf O O O Hf O O Yb O U O U O O U O O O O U O O Yb U O O O O O O O U O O", "tags": "10101111000111100010000110110000000110011110001110101001110001100001000111221222111212212211122122212112111212222121112212112121112222112121112211111111111111111111111111111", "positions_angstrom": [[0.752, 3.671, 12.002], [3.743, 7.962, 6.106], [9.525, 7.361, 12.825], [6.683, 7.696, 8.001], [9.315, 6.103, 11.854], [1.232, 7.83, 9.425], [6.986, 0.517, 11.639], [2.718, 5.628, 9.174], [7.82, 4.75, 7.159], [2.595, 2.684, 7.436], [5.491, 1.182, 6.272], [0.584, 0.72, 10.4], [6.38, 1.016, 14.971], [6.155, 1.879, 12.026], [6.151, 10.212, 10.478], [7.615, 5.301, 8.678], [2.109, 6.927, 8.416], [10.08, 1.79, 8.272], [6.095, 6.565, 10.455], [6.416, 6.373, 8.886], [4.412, 10.348, 8.234], [3.906, 3.559, 7.755], [4.159, 0.345, 6.698], [8.552, 0.814, 11.254], [7.075, 4.669, 17.589], [9.396, 4.462, 6.996], [4.201, 1.519, 16.639], [4.18, 1.395, 10.402], [6.806, 7.455, 6.389], [1.114, 6.364, 7.284], [6.284, 1.548, 8.769], [2.072, 2.208, 8.872], [2.573, 7.153, 5.254], [4.028, 4.717, 8.876], [5.128, 5.672, 8.223], [0.375, 3.304, 10.456], [10.096, 7.89, 9.518], [6.64, 1.864, 7.203], [7.368, 5.939, 6.134], [10.383, 4.966, 12.354], [6.978, 10.088, 14.498], [7.448, 0.291, 20.109], [9.928, -0.038, 11.212], [9.496, 8.738, 6.461], [3.752, 9.564, 5.806], [1.523, 3.654, 6.762], [1.296, 1.007, 13.177], [0.612, 2.036, 9.486], [4.421, 3.973, 10.242], [0.493, 5.216, 5.066], [6.223, 7.2, 12.97], [6.892, 3.44, 6.926], [0.388, 2.343, 12.917], [9.544, 8.254, 8.022], [1.056, 6.641, 5.692], [9.587, 6.549, 10.28], [9.632, 9.077, 10.502], [8.526, 9.866, 15.058], [3.296, 7.754, 7.67], [2.926, 1.389, 6.545], [8.011, 1.134, 6.806], [0.225, 10.26, 12.677], [5.601, 7.403, 14.453], [10.473, 7.84, 5.509], [5.292, 7.533, 5.774], [9.605, 1.288, 6.778], [10.063, 10.273, 6.396], [5.208, 0.567, 9.463], [0.107, 3.94, 6.058], [7.954, 8.522, 5.919], [10.096, 2.412, 5.67], [6.307, 5.935, 11.963], [9.804, 6.782, 18.435], [6.538, 6.586, 15.547], [1.323, 3.344, 22.847], [8.042, -0.157, 24.228], [6.327, 5.13, 19.438], [4.041, 6.849, 22.653], [2.796, -0.155, 24.238], [5.457, 1.595, 23.128], [2.733, 5.148, 20.436], [3.623, -0.298, 20.513], [0.869, 7.18, 17.062], [9.293, 3.348, 22.642], [8.164, 8.422, 20.476], [9.292, -0.154, 22.646], [4.092, 1.599, 24.604], [2.41, 0.036, 18.789], [4.042, -0.151, 22.65], [0.209, 5.095, 23.128], [3.91, 4.477, 16.349], [6.953, 6.994, 18.614], [7.388, 3.114, 19.953], [9.29, 6.847, 22.643], [1.322, 6.847, 22.848], [10.079, 0.248, 18.819], [9.34, 1.598, 24.602], [6.9, 8.596, 24.652], [6.899, 5.091, 24.657], [6.632, 8.85, 19.302], [5.456, 8.595, 23.13], [-0.205, 1.651, 20.975], [3.323, 8.985, 16.404], [1.649, 1.596, 24.664], [9.547, 6.869, 20.434], [9.317, -0.338, 20.574], [5.213, 5.056, 21.114], [1.65, 8.596, 24.663], [5.14, 1.655, 20.958], [2.794, 6.846, 24.24], [6.571, -0.155, 22.837], [4.042, 3.353, 22.653], [1.322, -0.154, 22.85], [6.661, 3.803, 14.976], [0.209, 1.595, 23.132], [2.356, 6.95, 18.325], [9.278, 3.62, 20.506], [5.238, 8.506, 20.885], [9.341, 8.592, 24.603], [8.045, 6.842, 24.229], [3.683, 6.897, 20.534], [6.898, 1.593, 24.651], [1.163, 1.639, 19.312], [9.228, -0.102, 16.924], [0.208, 8.595, 23.131], [3.075, 5.027, 18.093], [6.572, 3.346, 22.838], [2.365, 3.222, 18.922], [6.934, 1.857, 17.478], [0.464, 9.296, 16.684], [6.568, 6.843, 22.844], [2.794, 3.345, 24.239], [9.34, 5.093, 24.6], [8.045, 3.343, 24.227], [1.368, 1.615, 17.134], [1.231, 7.059, 15.144], [4.091, 5.096, 24.614], [-0.335, 3.144, 18.759], [1.648, 5.096, 24.659], [3.595, 3.368, 20.623], [0.038, 8.605, 21.019], [1.204, 5.076, 17.185], [4.093, 8.598, 24.609], [5.454, 5.093, 23.136], [4.644, 6.205, 18.884], [5.906, 8.944, 14.917], [3.064, 5.064, 14.369], [9.223, 7.484, 15.97], [6.162, 1.658, 19.182], [5.071, -0.201, 18.995], [0.144, 3.393, 16.508], [2.667, 8.566, 20.697], [9.416, 1.824, 16.275], [5.454, 2.742, 15.768], [9.257, 4.793, 16.009], [2.343, 4.043, 12.276], [7.849, 5.41, 11.974], [5.223, 4.812, 12.474], [8.027, 6.237, 16.849], [1.556, 0.416, 14.683], [4.882, 3.527, 18.99], [10.333, 8.465, 14.286], [4.247, 2.81, 11.932], [2.723, 1.305, 12.497], [7.7, 9.542, 17.764], [8.132, 5.392, 20.366], [4.114, 6.847, 14.484], [2.57, 1.535, 20.834], [0.022, 5.123, 21.022], [4.163, 3.047, 14.048], [2.445, 0.041, 16.621], [1.365, 3.654, 15.053], [7.096, 10.028, 12.898]]}, "run_times": ["melt and quench of 2 cells with the learned potential PET-MAD, 64 runs (173 atoms): 2,969 to 5,810 s each on 4 vCPUs (AMD EPYC, Intel Xeon).", "r²SCAN relaxation in VASP, 127 runs (173 atoms): 1,730 to 6,597 s each on 16 vCPUs (AMD EPYC, Intel Xeon).", "HSE06 single point in VASP, 4 runs (173 atoms): 1,782 to 3,195 s each on 16 vCPUs (AMD EPYC, Intel Xeon).", "r²SCAN relaxation in VASP, with no result as it passed its time limit: 24,004 s on 16 vCPUs (Intel Xeon)."]}